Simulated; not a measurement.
{"formula": "BiPdPtO6", "space_group": "P-31c", "property": "magnetic ground state among collinear orders", "method": {"name": "r²SCAN", "program": "dft", "known_error": "On oxides and halides that come out as metals without a U in our tests, it told rightly whether a magnet has a net moment or is an antiferromagnet in 25 of 44, and gave moments to 32 of 38 that have no magnetic order. Its competing phases and elements may have used any of our builds. Put on one zero, their energies agreed within 0.13 meV per atom in nine of ten, but about one magnetic run in fifty ended in another state."}, "notes": ["The values leave out spin–orbit coupling."], "structure": {"cell": {"a": 5.231, "c": 9.441}, "sites": [["Bi", "2b", 0, 0, 0], ["Pd", "2c", "1/3", "2/3", 0.25], ["Pt", "2d", "2/3", "1/3", 0.25], ["O", "12i", 0.0004, 0.3632, 0.6354]], "relaxed_in": "r²SCAN", "starting_structure": "a calculated one from the Alexandria database"}, "values": {"magnetic_order": "none", "kind_of_order_is_decided_in_this_method": true, "net_moment_μB_per_formula_unit": 0.0}, "ground_state": {"method": "r²SCAN", "program": "dft", "energy_above_hull_meV_per_atom": 39}, "notes_on_the_results": {"notes": ["No lower state came from starting with parallel or opposed spins.", "Spin–orbit coupling takes the ground state's density of states at the Fermi level from 0.23 to 0.27 per eV per atom."]}}